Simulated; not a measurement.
{"material": "amorphous SiO₂/largely crystalline HfO₂ with an oxide layer of 50% Tb and 50% W", "family": "dipole layers between amorphous silica and largely crystalline hafnia", "design": {"dopant": "W", "codopant": "Tb", "share": 50}, "added_cations_1e14_per_cm2": {"Tb": 3.63, "W": 3.63}, "method": "Learned potentials made this structure. NEP89 quenched the two films, and PET-MAD relaxed them, and then, with every mass set to 25 u, melted the middle of the stack at 5000 K, held it at 3200 K for 4.5 ps, cooled it to 1400 K in 9 ps and then to 100 K, and relaxed it. r²SCAN in our DFT code at 500 eV (PAW, Γ point, dipole correction) then relaxed it for up to 12 steps, towards 0.12 eV/Å. Atoms tagged 0 stayed where the potentials put them, and those tagged 2 moved as one body. The undoped stacks' and crystalline oxides' values were calculated beforehand in our DFT code, with the same PAW files. A threshold shift is the vacuum step of a blank, which is the same stack with a layer of HfO₂, less this stack's. The learned potential is poor for open 4f shells, so it melted Y in place of Tb, and only the DFT relaxation tells the two apart. There Tb is trivalent, with its 4f electrons held in the core, so their levels are left out of the gap.", "check_against_measurements": "This method missed its check: for six elements, differences between mean shifts were 0.32 V off, where 0.25 was allowed and predicting no change gives 0.44. That supports a large change's direction, and not its size. The other quantities are unchecked. No measured shift was compared for Tb. No measured shift was compared for W.", "limits": "There is no silicon channel, gate metal or fixed charge, and the layer was put at the interface by hand. The potentials have no explicit long-range electrostatics. PET-MAD's energies favour large dipoles more than r²SCAN's do, so it probably exaggerates differences between layers. The slab's free faces can set its gap. The melt's height is fixed by an assumed volume for each oxide, which the added thickness mostly repeats.", "note": "This is one small glass. Its step scatters from glass to glass by 0.6 to 1.2 V, depending on the layer, so only the mean of many is a prediction. A state's shares are as our DFT code divides it among the atoms, and another division would give other shares.", "caution": "Some of these results are doubtful; see the notes after them.", "zero_of_the_shifts": "The blank only adds HfO₂ to HfO₂, which should shift nothing, yet its vacuum step lies 0.26 ± 0.05 V from that of the stack with no layer, for an unknown cause. So the zero of these shifts is unsure by about that much, and those from the blank were mostly more negative than the measured ones. This layer's mean shift is negative from the blank and positive from the stack with no layer, so the calculation doesn't show which way it moves a threshold.", "threshold_shift_of_all_cells_V": {"mean": -0.208, "standard_error": 0.063, "cells": 125, "mean_from_the_stack_with_no_layer": 0.048}, "r2SCAN": {"vacuum_step_hafnia_less_silica_eV": -2.155, "slab_gap_eV": 2.108, "highest_filled_state_shares": {"O": 0.96, "Si": 0.04, "Hf": 0.0, "W": 0.0, "Tb": 0.0}, "lowest_empty_state_shares": {"O": 0.39, "Si": 0.01, "Hf": 0.0, "W": 0.59, "Tb": 0.0}, "threshold_shift_V": 0.803, "largest_force_left_eV_per_angstrom": 0.1, "dopants": {"Tb": {"effective_coordination_number": 5.4, "oxygen_bond_angstrom": 2.297, "share_of_its_oxygens_on_Si": 0.67, "share_of_its_oxygens_on_Hf": 0.22}, "W": {"effective_coordination_number": 4.47, "oxygen_bond_angstrom": 1.815, "share_of_its_oxygens_on_Si": 0.25, "share_of_its_oxygens_on_Hf": 0.31}}, "Si_O_Si_bridges": 39, "oxygens_on_one_Si": 17, "O_O_bonds": 0}, "structure_from_the_learned_potentials": {"cell_angstrom": [10.5, 10.5, 30.0], "elements": "O O O O Si O O Si O Si O Si O O O O O Si Si O O Si Si Si O Si O O O Si O O O Si Si O O O Si O Si O O Si O Si O O Si O O O O O Si O O O O O O Si O Si Si O O O Si O O Si O O Hf O O O O O Hf O Hf Hf O O O Hf Hf O Hf Hf O O Hf Hf O O O O O O O O O Hf O O Hf Hf O O O O O O O Hf O O O Hf Hf Hf O Hf Hf O O O Hf O O O Hf O O O Hf O Hf O Hf O W O O O O Tb O W O O O W O O O O W O Tb O O Tb O Tb O O", "tags": "11101010110011101010101001111111010100000111000000000001100111001111000111221212221211212222211111112212122121221211212111211122221221122111212211111111111111111111111111", "positions_angstrom": [[1.882, 3.876, 11.454], [9.083, 6.378, 9.647], [0.038, 5.814, 11.864], [5.884, 2.443, 5.592], [0.453, 4.293, 12.109], [0.564, 1.267, 5.507], [4.011, 0.741, 11.951], [8.22, 1.629, 8.392], [8.271, 7.206, 12.013], [3.273, 4.447, 10.81], [4.979, 0.571, 7.358], [3.121, 4.092, 7.775], [5.664, 7.097, 11.182], [0.382, 3.944, 13.701], [8.985, 3.968, 15.862], [8.508, 2.124, 5.353], [9.668, 0.848, 12.103], [9.2, 8.319, 5.97], [3.373, 8.372, 8.466], [8.0, 7.351, 5.364], [4.839, 9.226, 8.809], [5.835, 0.018, 8.611], [10.217, 0.331, 13.554], [1.862, 1.843, 8.87], [3.276, 1.653, 5.724], [6.996, 8.007, 11.343], [8.512, 1.847, 9.94], [3.221, 4.779, 9.227], [1.16, 10.209, 13.369], [4.655, 6.295, 14.92], [4.447, 3.33, 11.131], [2.717, 8.349, 9.873], [7.012, 6.582, 7.641], [9.652, 6.95, 11.103], [3.934, 6.487, 6.262], [4.834, 5.946, 13.373], [9.583, 1.3, 7.589], [5.411, 6.386, 5.568], [4.66, 1.943, 6.542], [0.157, 7.94, 5.32], [6.974, 6.236, 6.039], [9.848, 3.372, 11.408], [1.033, 8.816, 16.619], [6.791, 0.074, 16.896], [1.915, 0.639, 7.778], [9.534, 1.0, 5.986], [1.792, 3.168, 7.907], [2.84, 7.321, 5.403], [8.152, 7.243, 8.601], [7.395, 0.229, 8.204], [2.162, 9.77, 5.517], [4.149, 7.168, 7.704], [7.429, 4.682, 5.721], [3.195, 5.057, 6.487], [1.643, 8.293, 5.9], [0.387, 2.239, 17.024], [3.332, 5.937, 11.412], [9.048, 9.944, 5.718], [7.467, 2.858, 7.634], [6.638, 9.084, 12.56], [3.172, 1.699, 9.715], [4.408, 1.712, 10.735], [4.41, 3.12, 7.631], [1.981, 0.748, 6.132], [4.375, 6.913, 12.132], [0.658, 1.557, 9.956], [7.427, 8.276, 9.754], [3.083, 6.902, 15.112], [7.337, 3.072, 6.026], [9.196, 7.953, 7.572], [1.437, 8.235, 7.497], [9.83, 1.871, 10.854], [0.517, 0.644, 20.785], [0.473, 8.624, 21.053], [2.265, 0.512, 24.252], [0.513, 6.911, 24.676], [4.022, 3.358, 20.922], [2.269, 9.759, 22.668], [3.34, 9.837, 15.239], [5.766, 9.766, 22.664], [9.264, 0.514, 24.25], [5.766, 7.239, 22.865], [9.306, 9.889, 20.507], [5.765, 0.516, 24.248], [7.507, 8.614, 20.961], [0.74, 4.917, 16.148], [5.765, 1.989, 22.858], [7.586, 2.001, 19.0], [7.517, 8.353, 23.148], [7.516, 4.471, 24.621], [5.765, 5.766, 24.253], [0.517, 3.099, 23.15], [4.017, 4.47, 24.624], [0.529, 3.324, 20.971], [7.37, 7.366, 19.077], [0.568, 2.067, 19.268], [4.065, 8.65, 21.032], [2.267, 3.4, 19.041], [10.268, 1.574, 14.673], [7.812, 1.396, 16.942], [0.516, 4.469, 24.621], [9.266, 7.234, 22.855], [2.253, 0.905, 18.939], [7.519, 6.913, 24.675], [9.288, 8.323, 19.123], [7.516, 3.103, 23.147], [2.266, 7.232, 22.862], [7.747, 5.868, 20.357], [4.014, 8.351, 23.152], [9.262, 4.556, 20.601], [7.516, 9.721, 24.623], [0.514, 9.718, 24.618], [7.53, 3.385, 21.011], [2.266, 1.982, 22.86], [9.27, 6.908, 15.318], [5.846, 3.121, 19.08], [4.014, 6.912, 24.68], [5.784, 4.666, 20.497], [9.267, 1.985, 22.86], [3.777, 8.108, 17.406], [4.184, 0.656, 20.529], [2.278, 4.773, 20.541], [4.015, 3.102, 23.15], [4.01, 7.32, 19.447], [4.018, 5.852, 20.906], [2.299, 10.094, 20.571], [2.265, 5.762, 24.253], [5.765, 4.517, 22.666], [4.015, 1.662, 24.676], [4.017, 9.72, 24.625], [3.916, 2.171, 19.196], [7.515, 1.663, 24.673], [9.263, 9.762, 22.665], [5.752, 8.54, 19.084], [5.842, 9.943, 20.5], [9.267, 4.511, 22.664], [0.516, 1.66, 24.679], [10.187, 6.062, 18.094], [0.644, 7.37, 19.397], [2.333, 6.172, 19.033], [9.265, 5.765, 24.247], [9.237, 3.278, 19.008], [0.517, 8.348, 23.147], [2.268, 4.511, 22.668], [3.982, 3.05, 15.535], [5.626, 6.07, 19.025], [4.799, 2.072, 14.364], [9.209, 9.883, 14.427], [9.528, 0.634, 18.8], [4.853, 10.168, 13.557], [7.858, 9.296, 16.948], [9.279, 5.687, 16.578], [6.134, 10.28, 15.438], [4.58, 4.801, 15.663], [3.724, 8.312, 12.644], [0.285, 3.306, 15.488], [7.542, 0.653, 20.504], [0.406, 5.857, 20.704], [6.031, 0.472, 18.336], [2.253, 2.952, 15.17], [2.704, 8.443, 16.077], [7.74, 6.146, 17.373], [9.76, 0.148, 16.585], [5.789, 7.308, 15.346], [0.028, 8.272, 11.105], [1.869, 9.202, 11.573], [5.666, 1.052, 9.916], [7.576, 8.445, 14.727], [4.177, 2.268, 17.094], [2.216, 8.649, 19.255]]}, "structure_after_r2SCAN": {"cell_angstrom": [10.5, 10.5, 30.0], "elements": "O O O O Si O O Si O Si O Si O O O O O Si Si O O Si Si Si O Si O O O Si O O O Si Si O O O Si O Si O O Si O Si O O Si O O O O O Si O O O O O O Si O Si Si O O O Si O O Si O O Hf O O O O O Hf O Hf Hf O O O Hf Hf O Hf Hf O O Hf Hf O O O O O O O O O Hf O O Hf Hf O O O O O O O Hf O O O Hf Hf Hf O Hf Hf O O O Hf O O O Hf O O O Hf O Hf O Hf O W O O O O Tb O W O O O W O O O O W O Tb O O Tb O Tb O O", "tags": "11101010110011101010101001111111010100000111000000000001100111001111000111221212221211212222211111112212122121221211212111211122221221122111212211111111111111111111111111", "positions_angstrom": [[1.915, 3.847, 11.206], [9.121, 6.397, 9.635], [0.124, 5.782, 11.785], [5.884, 2.443, 5.592], [0.565, 4.265, 11.984], [0.564, 1.267, 5.507], [4.01, 0.679, 11.905], [8.22, 1.629, 8.392], [8.374, 7.193, 11.992], [3.362, 4.429, 10.755], [4.979, 0.571, 7.358], [3.121, 4.092, 7.775], [5.754, 7.111, 11.04], [0.748, 3.911, 13.554], [9.521, 3.92, 15.731], [8.508, 2.124, 5.353], [9.745, 0.786, 12.059], [9.2, 8.319, 5.97], [3.361, 8.328, 8.486], [8.0, 7.351, 5.364], [4.776, 9.262, 8.854], [5.835, 0.018, 8.611], [10.397, 0.31, 13.471], [1.862, 1.843, 8.87], [3.276, 1.653, 5.724], [7.099, 7.977, 11.282], [8.518, 1.843, 9.945], [3.326, 4.826, 9.195], [1.333, 10.174, 13.325], [5.111, 6.227, 14.854], [4.496, 3.284, 11.103], [2.764, 8.067, 9.896], [7.012, 6.582, 7.641], [9.767, 6.961, 11.064], [3.934, 6.487, 6.262], [5.254, 6.071, 13.279], [9.583, 1.3, 7.589], [5.411, 6.386, 5.568], [4.66, 1.943, 6.542], [0.157, 7.94, 5.32], [6.974, 6.236, 6.039], [9.881, 3.333, 11.445], [1.544, 8.63, 16.712], [7.215, -0.005, 16.781], [1.915, 0.639, 7.778], [9.534, 1.0, 5.986], [1.792, 3.168, 7.907], [2.84, 7.321, 5.403], [8.152, 7.243, 8.601], [7.395, 0.229, 8.204], [2.162, 9.77, 5.517], [4.149, 7.168, 7.704], [7.429, 4.682, 5.721], [3.195, 5.057, 6.487], [1.643, 8.293, 5.9], [0.996, 2.128, 16.809], [3.48, 5.817, 11.546], [9.048, 9.944, 5.718], [7.467, 2.858, 7.634], [6.797, 9.042, 12.505], [3.181, 1.656, 9.698], [4.416, 1.678, 10.713], [4.41, 3.12, 7.631], [1.981, 0.748, 6.132], [4.531, 6.907, 12.072], [0.662, 1.548, 9.938], [7.503, 8.322, 9.722], [3.565, 6.843, 15.116], [7.337, 3.072, 6.026], [9.196, 7.953, 7.572], [1.437, 8.235, 7.497], [9.846, 1.852, 10.841], [1.2, 0.695, 20.527], [1.148, 8.667, 20.767], [2.968, 0.562, 23.973], [1.215, 6.961, 24.397], [4.736, 3.405, 20.634], [2.971, 9.809, 22.388], [3.592, 9.849, 15.078], [6.469, 9.816, 22.385], [9.967, 0.564, 23.971], [6.468, 7.289, 22.586], [9.975, 9.928, 20.255], [6.468, 0.566, 23.969], [8.202, 8.672, 20.678], [1.29, 4.828, 15.946], [6.468, 2.039, 22.579], [8.276, 2.062, 18.772], [8.219, 8.403, 22.869], [8.219, 4.521, 24.342], [6.468, 5.816, 23.974], [1.22, 3.149, 22.871], [4.719, 4.52, 24.345], [1.231, 3.384, 20.689], [8.042, 7.47, 18.733], [1.272, 2.099, 19.012], [4.761, 8.692, 20.784], [2.979, 3.409, 18.76], [10.554, 1.566, 14.554], [8.322, 1.254, 16.783], [1.218, 4.519, 24.342], [9.969, 7.284, 22.576], [2.946, 0.918, 18.69], [8.221, 6.963, 24.396], [9.983, 8.434, 18.819], [8.219, 3.153, 22.868], [2.968, 7.282, 22.583], [8.46, 5.938, 20.024], [4.717, 8.401, 22.873], [9.958, 4.643, 20.312], [8.218, 9.771, 24.344], [1.217, 9.768, 24.339], [8.222, 3.44, 20.724], [2.968, 2.032, 22.581], [9.823, 6.887, 15.059], [6.533, 3.182, 18.778], [4.716, 6.962, 24.401], [6.482, 4.717, 20.198], [9.969, 2.035, 22.581], [4.452, 8.297, 17.182], [4.833, 0.716, 20.364], [2.966, 4.808, 20.231], [4.718, 3.152, 22.87], [4.695, 7.356, 19.2], [4.699, 5.895, 20.632], [2.98, 10.141, 20.323], [2.968, 5.812, 23.974], [6.468, 4.567, 22.387], [4.718, 1.712, 24.397], [4.72, 9.77, 24.346], [4.643, 2.15, 18.941], [8.217, 1.713, 24.394], [9.966, 9.812, 22.386], [6.404, 8.58, 18.858], [6.49, 9.993, 20.256], [9.969, 4.561, 22.385], [1.218, 1.71, 24.4], [10.81, 6.116, 17.831], [1.328, 7.442, 19.069], [3.029, 6.208, 18.715], [9.968, 5.815, 23.968], [9.918, 3.329, 18.745], [1.219, 8.398, 22.868], [2.97, 4.561, 22.39], [4.462, 2.941, 15.254], [6.307, 6.123, 18.749], [5.333, 2.013, 14.072], [9.442, 9.87, 14.392], [10.149, 0.711, 18.602], [5.121, 10.186, 13.449], [8.244, 9.175, 16.917], [9.896, 5.68, 16.338], [6.509, 10.169, 15.356], [5.028, 4.676, 15.436], [3.879, 8.304, 12.58], [0.77, 3.217, 15.311], [8.183, 0.705, 20.24], [1.106, 5.917, 20.384], [6.452, 0.52, 18.19], [2.733, 2.813, 14.864], [3.193, 8.422, 16.004], [8.358, 6.118, 17.124], [10.241, 0.006, 16.479], [6.277, 7.122, 15.401], [0.137, 8.286, 11.128], [2.052, 9.262, 11.482], [5.694, 1.041, 9.921], [7.922, 8.309, 14.53], [4.725, 2.17, 16.801], [2.935, 8.674, 19.046]]}, "notes_on_the_results": {"known_limit": "Where our DFT code holds a lanthanide's 4f shell in the core, it uses pslibrary's PAW files with an added f projector. That projector was set by agreement with VASP, so a repeat in VASP isn't wholly independent. "}, "run_times": ["melt and quench of 2 cells with the learned potential PET-MAD, 64 runs (170 atoms): 2,822 to 5,839 s each on 4 vCPUs (AMD EPYC, Intel Xeon).", "r²SCAN relaxation in our DFT code, 128 runs (170 atoms): 163 to 1,241 s each on 16 vCPUs (AMD EPYC, Intel Xeon).", "HSE06 single point in our DFT code, 3 runs (170 atoms): 606 to 1,069 s each on 16 vCPUs (AMD EPYC, Intel Xeon)."]}